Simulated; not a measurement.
{"formula": "InHfNbO6", "space_group": "P-31c", "property": "refractive index and optical absorption", "method": {"name": "r²SCAN by independent particles, moved to HSE06's gap, without excitons, local fields, phonons or spin–orbit coupling", "program": "dft", "known_error": "In our tests on 54 crystals with direct gaps over 1.2 eV, it missed the refractive index measured below the gap by 3% on average, while Abbe numbers were about a quarter too high, and absorption near the edge was often only half the measured."}, "notes": ["The onsets share the error of HSE06's gap. In our tests on 35 oxides of early transition metals to which it gave over 4 eV, HSE06's gap was always wider than the measured one, mostly an edge of absorption, by 1.0 eV on average.", "Coordinates of k are in the reciprocal axes of the conventional cell.", "The remaining notes are on the crystal's structure and ground state.", "In a wide-gap oxide of Ti, V, Nb, Ta, Mo or W, the gap in r²SCAN is typically 0 to 15% below the measured edge of absorption, by our tests."], "structure": {"cell": {"a": 5.307, "c": 9.1}, "sites": [["In", "2b", 0, 0, 0], ["Hf", "2c", "1/3", "2/3", 0.25], ["Nb", "2d", "2/3", "1/3", 0.25], ["O", "12i", 0.0124, 0.3535, 0.6331]], "relaxed_in": "r²SCAN", "starting_structure": "a calculated one from the Alexandria database"}, "values": {"refractive_index_at_long_wavelengths": 2.13, "electronic_permittivity": 4.53, "refractive_index_at_589_nm": 2.18, "refractive_index_at_589_nm_by_polarisation": {"across c": 2.23, "along c": 2.08}, "birefringence_at_long_wavelengths": 0.143, "birefringence_at_589_nm": 0.151, "abbe_number": 28, "onset_of_direct_absorption_at_1_per_μm_eV": 4.78, "onset_above_band_gap_eV": 0.53, "onset_of_direct_absorption_at_10_per_μm_eV": 5.11, "direct_absorption_at_589_nm_per_μm": 0, "efficiency_of_an_ideal_solar_cell_0.5_μm_thick_by_direct_absorption_percent": 0.0}, "ground_state": {"method": "r²SCAN", "program": "dft", "energy_above_hull_meV_per_atom": 101, "magnetic_order": "none"}, "notes_on_the_results": {"notes": ["Every transition is moved up by 1.03 eV, which makes the least direct gap 4.41 eV, as in HSE06. The band gap in HSE06 is 4.25 eV, and without phonons nothing is absorbed between the two.", "The transition across r²SCAN's least direct gap, at a point near k = (0.66, −0.33, 0.41), is forbidden or nearly so: its Kane energy 2|p|²/m is under 0.01 eV. The first transition at that point whose mean Kane energy is 1 eV or more lies 1.09 eV higher.", "Direct absorption that is under 1 per μm, but can still matter in a thick piece, begins at the least direct gap of 4.41 eV.", "The polarisations' onsets lie close together: their spread, from where one reaches 1 per μm to where all do, is 0.05 eV.", "Up to 11 eV, the mean ε₂, smoothed by 0.1 eV, has peaks of 7.3 at 6.0 eV and 5.3 at 8.2 eV."]}, "run_times": {"this_property": ["HSE06 single point with band energies (18 atoms, 32 k-points, bands at 2 k-points): 20 s on 16 vCPUs (AMD EPYC).", "r²SCAN single point with independent-particle optics (18 atoms, 75 k-points, 158 bands, k·p interpolation between the k-points): 50 s on 4 vCPUs (AMD EPYC).", "r²SCAN single point with independent-particle optics (18 atoms, 75 k-points, 1 k-point for the optics, 48 empty bands): 17 s on 4 vCPUs (AMD EPYC).", "Together these used 9.8 vCPU-minutes."]}}